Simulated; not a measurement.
{"material": "amorphous SiO₂/largely crystalline HfO₂ with an oxide layer of Mg", "family": "dipole layers between amorphous silica and largely crystalline hafnia", "design": {"dopant": "Mg", "codopant": null, "share": 50}, "added_cations_1e14_per_cm2": {"Mg": 7.26}, "method": "Learned potentials made this structure. NEP89 quenched the two films, and PET-MAD relaxed them, and then, with every mass set to 25 u, melted the middle of the stack at 5000 K, held it at 3200 K for 4.5 ps, cooled it to 1400 K in 9 ps and then to 100 K, and relaxed it. r²SCAN at 500 eV (PAW, Γ point, dipole correction) then relaxed it for up to 12 steps, towards 0.12 eV/Å. Atoms tagged 0 stayed where the potentials put them, and those tagged 2 moved as one body. A threshold shift is the vacuum step of a blank, which is the same stack with a layer of HfO₂, less this stack's.", "check_against_measurements": "This method missed its check: for six elements, differences between mean shifts were 0.32 V off, where 0.25 was allowed and predicting no change gives 0.44. That supports a large change's direction, and not its size. The other quantities are unchecked.", "limits": "There is no silicon channel, gate metal or fixed charge, and the layer was put at the interface by hand. The potentials have no explicit long-range electrostatics. PET-MAD's energies favour large dipoles more than r²SCAN's do, so it probably exaggerates differences between layers. The slab's free faces can set its gap.", "note": "This is one small glass. Its step scatters by about 0.8 V from glass to glass, so only the mean of many is a prediction. A state's shares are as the DFT code divides it among the atoms, and another division would give other shares.", "caution": "Some of these results are doubtful; see the notes after them.", "zero_of_the_shifts": "The blank only adds HfO₂ to HfO₂, which should shift nothing, yet its vacuum step lies 0.26 ± 0.05 V from that of the stack with no layer, for an unknown cause. So the zero of these shifts is unsure by about that much, and those from the blank were mostly more negative than the measured ones.", "threshold_shift_of_all_cells_V": {"mean": -0.404, "standard_error": 0.085, "cells": 128, "mean_from_the_stack_with_no_layer": -0.139}, "r2SCAN": {"vacuum_step_hafnia_less_silica_eV": -1.09, "slab_gap_eV": 4.249, "highest_filled_state_shares": {"O": 0.95, "Si": 0.0, "Hf": 0.05, "Mg": 0.0}, "lowest_empty_state_shares": {"O": 0.41, "Si": 0.01, "Hf": 0.55, "Mg": 0.02}, "threshold_shift_V": -0.765, "largest_force_left_eV_per_angstrom": 0.089, "dopants": {"Mg": {"effective_coordination_number": 3.95, "oxygen_bond_angstrom": 1.988, "share_of_its_oxygens_on_Si": 0.5, "share_of_its_oxygens_on_Hf": 0.71}}, "Si_O_Si_bridges": 41, "oxygens_on_one_Si": 14, "O_O_bonds": 0}, "structure_from_the_learned_potentials": {"cell_angstrom": [10.5, 10.5, 28.0], "elements": "O O O O O O O O O O Si O O Si O Si O Si Si Si O O Si O Si Si O O O O O O O O O Si Si Si Si O O O O Si Si Si Si O O O O O O Si O Si Si Si O Si Si O O O Si O O O O O O O Hf O O Hf O O O Hf Hf O Hf O Hf Hf Hf Hf O Hf O O Hf O O O Hf Hf Hf O O O O O O O O O O O O Hf Hf O Hf Hf O O O Hf O O Hf O O O O O Hf O O O O O O Hf O O Hf O O O O Hf Mg O Mg Mg Mg O O O Mg O O O Mg Mg O Mg", "tags": "0000001010011001100101110011100000010111111100110101001010111010101111111112112222111122112121221122222111122212112212111111212121221221221122221111111111111111", "positions_angstrom": [[5.554, 1.892, 6.156], [6.562, 4.452, 5.648], [10.26, 9.547, 7.593], [0.335, 1.472, 8.712], [4.855, 10.169, 7.52], [3.696, 0.195, 5.18], [10.258, 2.865, 11.054], [0.95, 10.071, 5.266], [2.096, 0.699, 11.618], [6.982, 8.707, 7.621], [5.445, 3.518, 6.45], [1.528, 8.781, 12.455], [7.507, 0.153, 11.9], [2.313, 3.588, 6.084], [0.058, 5.784, 7.859], [3.451, 7.413, 9.572], [1.384, 5.232, 12.128], [0.138, 5.9, 6.244], [1.889, 1.726, 8.316], [5.253, 5.992, 13.912], [4.656, 7.613, 8.425], [2.126, 7.183, 8.666], [0.189, 8.434, 13.401], [8.204, 3.814, 9.391], [2.177, 0.62, 5.64], [10.296, 10.442, 8.922], [4.074, 5.538, 17.025], [8.404, 3.886, 15.198], [7.697, 2.808, 11.698], [8.821, 9.131, 5.563], [3.919, 3.954, 5.992], [5.776, 3.847, 8.04], [0.394, 7.495, 5.894], [2.238, 0.575, 7.248], [6.264, 9.827, 5.38], [7.597, 9.734, 10.506], [7.304, 8.705, 6.008], [3.336, 1.78, 11.05], [0.972, 6.132, 9.089], [10.125, 6.945, 12.986], [8.783, 10.363, 9.59], [6.27, 5.523, 10.026], [3.205, 8.813, 10.448], [2.533, 4.852, 10.982], [7.601, 5.665, 6.09], [6.919, 4.729, 8.844], [7.887, 1.573, 12.707], [6.243, 6.838, 12.894], [7.612, 5.646, 7.712], [3.512, 6.165, 10.664], [9.173, 5.46, 5.643], [6.9, 1.749, 13.981], [2.057, 3.175, 7.631], [10.387, 9.056, 6.05], [0.741, 9.681, 10.014], [5.102, 0.3, 6.036], [4.242, 6.998, 16.35], [5.566, 8.991, 8.386], [1.65, 4.771, 9.626], [1.935, 9.635, 11.082], [8.865, 3.56, 10.843], [7.103, 7.134, 5.553], [6.219, 5.313, 15.014], [1.957, 2.213, 5.217], [10.458, 5.941, 11.764], [1.336, 4.87, 5.734], [6.131, 9.602, 9.802], [7.837, 8.256, 11.201], [1.848, 2.505, 13.808], [0.142, 6.747, 10.36], [3.013, 1.577, 9.466], [9.743, 7.019, 16.819], [2.896, 3.753, 14.705], [10.199, 1.949, 16.82], [8.518, 7.343, 19.249], [1.343, 7.46, 21.288], [7.099, 2.202, 16.784], [4.904, 1.97, 19.115], [8.343, 6.094, 22.764], [10.094, 4.795, 22.393], [4.846, 2.21, 21.291], [4.846, 6.091, 22.76], [0.896, 3.626, 17.181], [0.838, 8.522, 14.867], [8.66, 1.905, 15.52], [7.547, 8.548, 13.288], [6.592, 10.043, 22.39], [6.596, 4.798, 22.391], [8.344, 1.685, 19.124], [6.523, 1.09, 18.414], [6.592, 8.571, 20.998], [9.578, 4.633, 17.58], [1.342, 2.209, 21.292], [1.375, 7.437, 19.108], [1.342, 8.9, 22.813], [8.341, 0.842, 22.767], [3.556, 0.935, 16.05], [10.134, 0.92, 18.64], [10.091, 10.045, 22.391], [3.094, 3.32, 21.006], [10.094, 3.321, 21.005], [8.34, 8.9, 22.81], [4.847, 3.651, 22.817], [2.728, 0.086, 17.635], [10.466, 9.689, 17.835], [4.724, 7.255, 19.218], [8.426, 10.352, 15.885], [4.84, 0.841, 22.763], [10.094, 8.57, 21.001], [3.093, 8.572, 21.001], [5.358, 0.356, 16.689], [8.343, 7.459, 21.286], [2.997, 6.225, 18.662], [9.41, 9.355, 13.268], [4.842, 7.459, 21.286], [3.094, 4.795, 22.393], [5.588, 7.82, 16.734], [1.344, 6.09, 22.761], [7.899, 7.746, 15.112], [6.617, 7.457, 18.599], [9.026, 5.124, 11.566], [1.369, 4.686, 15.631], [10.127, 6.236, 18.612], [3.481, 10.312, 14.468], [8.344, 3.652, 22.817], [6.145, 9.625, 14.084], [10.091, 6.042, 20.805], [4.51, 2.43, 14.905], [8.344, 2.208, 21.293], [1.191, 2.114, 19.099], [1.343, 3.648, 22.82], [3.086, 0.793, 20.806], [2.928, 7.706, 16.994], [3.093, 6.044, 20.806], [10.089, 0.792, 20.808], [8.274, 5.706, 16.064], [4.843, 8.899, 22.814], [6.59, 0.793, 20.806], [6.641, 9.463, 16.066], [1.472, 4.938, 18.61], [1.34, 0.84, 22.765], [6.595, 6.043, 20.803], [6.596, 3.322, 21.004], [3.092, 10.046, 22.391], [5.06, 0.848, 13.538], [4.195, 7.145, 14.697], [0.563, 1.965, 12.54], [7.285, 6.346, 11.283], [3.039, 1.492, 18.895], [7.098, 5.866, 17.566], [4.649, 1.281, 11.727], [3.078, 3.383, 11.319], [2.748, 8.587, 14.316], [6.965, 9.495, 18.171], [9.334, 1.578, 13.476], [2.662, 2.684, 16.695], [1.768, 8.988, 17.898], [6.243, 3.316, 15.244], [4.12, 4.943, 13.462], [9.753, 8.853, 16.154]]}, "structure_after_r2SCAN": {"cell_angstrom": [10.5, 10.5, 28.0], "elements": "O O O O O O O O O O Si O O Si O Si O Si Si Si O O Si O Si Si O O O O O O O O O Si Si Si Si O O O O Si Si Si Si O O O O O O Si O Si Si Si O Si Si O O O Si O O O O O O O Hf O O Hf O O O Hf Hf O Hf O Hf Hf Hf Hf O Hf O O Hf O O O Hf Hf Hf O O O O O O O O O O O O Hf Hf O Hf Hf O O O Hf O O Hf O O O O O Hf O O O O O O Hf O O Hf O O O O Hf Mg O Mg Mg Mg O O O Mg O O O Mg Mg O Mg", "tags": "0000001010011001100101110011100000010111111100110101001010111010101111111112112222111122112121221122222111122212112212111111212121221221221122221111111111111111", "positions_angstrom": [[5.554, 1.892, 6.156], [6.562, 4.452, 5.648], [10.26, 9.547, 7.593], [0.335, 1.472, 8.712], [4.855, 10.169, 7.52], [3.696, 0.195, 5.18], [10.268, 2.919, 11.038], [0.95, 10.071, 5.266], [2.112, 0.739, 11.617], [6.982, 8.707, 7.621], [5.445, 3.518, 6.45], [1.536, 8.836, 12.447], [7.512, 0.234, 11.892], [2.313, 3.588, 6.084], [0.058, 5.784, 7.859], [3.441, 7.444, 9.566], [1.389, 5.267, 12.124], [0.138, 5.9, 6.244], [1.889, 1.726, 8.316], [5.245, 6.142, 13.947], [4.656, 7.613, 8.425], [2.117, 7.216, 8.658], [0.193, 8.509, 13.391], [8.21, 3.834, 9.385], [2.177, 0.62, 5.64], [10.296, 10.442, 8.922], [4.119, 5.776, 17.103], [8.443, 4.09, 15.196], [7.703, 2.882, 11.698], [8.821, 9.131, 5.563], [3.919, 3.954, 5.992], [5.776, 3.847, 8.04], [0.394, 7.495, 5.894], [2.238, 0.575, 7.248], [6.264, 9.827, 5.38], [7.594, 9.786, 10.505], [7.304, 8.705, 6.008], [3.344, 1.816, 11.043], [0.971, 6.156, 9.086], [10.158, 7.003, 12.997], [8.78, 10.39, 9.577], [6.288, 5.542, 10.026], [3.209, 8.852, 10.431], [2.537, 4.89, 10.978], [7.601, 5.665, 6.09], [6.919, 4.729, 8.844], [7.892, 1.655, 12.713], [6.229, 6.957, 12.902], [7.612, 5.646, 7.712], [3.509, 6.205, 10.661], [9.173, 5.46, 5.643], [6.912, 1.879, 13.987], [2.057, 3.175, 7.631], [10.387, 9.056, 6.05], [0.744, 9.701, 10.018], [5.102, 0.3, 6.036], [4.288, 7.21, 16.384], [5.566, 8.991, 8.386], [1.662, 4.802, 9.619], [1.944, 9.676, 11.077], [8.875, 3.616, 10.838], [7.103, 7.134, 5.553], [6.217, 5.479, 15.052], [1.957, 2.213, 5.217], [10.465, 5.989, 11.773], [1.336, 4.87, 5.734], [6.13, 9.626, 9.794], [7.833, 8.318, 11.207], [1.832, 2.613, 13.819], [0.146, 6.773, 10.356], [3.016, 1.595, 9.464], [9.749, 7.27, 16.848], [2.86, 3.898, 14.689], [10.208, 2.198, 16.846], [8.55, 7.604, 19.279], [1.375, 7.738, 21.316], [7.151, 2.407, 16.782], [4.948, 2.229, 19.131], [8.374, 6.373, 22.792], [10.125, 5.073, 22.421], [4.877, 2.489, 21.319], [4.877, 6.37, 22.788], [0.912, 3.88, 17.197], [0.828, 8.655, 14.86], [8.698, 2.112, 15.516], [7.52, 8.66, 13.289], [6.623, 10.322, 22.418], [6.628, 5.077, 22.419], [8.373, 1.937, 19.143], [6.558, 1.329, 18.43], [6.623, 8.849, 21.026], [9.601, 4.884, 17.611], [1.374, 2.487, 21.32], [1.412, 7.704, 19.129], [1.374, 9.178, 22.841], [8.373, 1.12, 22.795], [3.591, 1.139, 16.076], [10.167, 1.181, 18.664], [10.123, 10.324, 22.419], [3.126, 3.599, 21.034], [10.125, 3.599, 21.033], [8.372, 9.179, 22.838], [4.878, 3.93, 22.845], [2.818, 0.318, 17.697], [10.542, 9.964, 17.845], [4.743, 7.54, 19.25], [8.474, 10.551, 15.899], [4.871, 1.12, 22.791], [10.125, 8.849, 21.029], [3.125, 8.85, 21.029], [5.41, 0.584, 16.684], [8.374, 7.737, 21.314], [3.027, 6.478, 18.701], [9.409, 9.421, 13.234], [4.874, 7.738, 21.314], [3.126, 5.073, 22.421], [5.616, 8.056, 16.762], [1.376, 6.369, 22.789], [7.886, 7.904, 15.117], [6.647, 7.699, 18.636], [9.033, 5.176, 11.573], [1.365, 4.888, 15.607], [10.155, 6.496, 18.635], [3.489, 10.462, 14.538], [8.376, 3.93, 22.845], [6.159, 9.781, 14.102], [10.122, 6.321, 20.833], [4.52, 2.611, 14.896], [8.375, 2.487, 21.321], [1.221, 2.378, 19.119], [1.374, 3.927, 22.848], [3.117, 1.072, 20.834], [2.957, 7.942, 16.976], [3.125, 6.322, 20.834], [10.12, 1.071, 20.836], [8.298, 5.922, 16.091], [4.874, 9.178, 22.842], [6.622, 1.072, 20.834], [6.682, 9.679, 16.073], [1.502, 5.203, 18.602], [1.372, 1.119, 22.793], [6.626, 6.322, 20.831], [6.628, 3.6, 21.032], [3.123, 10.325, 22.419], [5.056, 0.998, 13.559], [4.229, 7.313, 14.73], [0.571, 2.037, 12.536], [7.271, 6.411, 11.29], [3.079, 1.748, 18.926], [7.131, 6.118, 17.588], [4.662, 1.326, 11.718], [3.089, 3.422, 11.314], [2.745, 8.735, 14.411], [6.999, 9.736, 18.191], [9.342, 1.676, 13.476], [2.654, 2.894, 16.667], [1.834, 9.239, 17.934], [6.26, 3.487, 15.245], [4.108, 5.107, 13.484], [9.82, 9.094, 16.181]]}, "notes_on_the_results": {"known_limit": "The melt's height was fixed by an assumed volume for each oxide, mostly near its crystal's, so the added thickness largely repeats that input, and says little about which volumes suit a glass. Also, the blank's own HfO₂ opens about two Si–O–Si bridges a cell, and leaves about four more oxygens on one Si, so a gain in bridges against the blank needn't mean that a layer makes any. "}, "run_times": ["melt and quench of 2 cells with the learned potential PET-MAD, 64 runs (160 atoms): 1,959 to 4,689 s each on 4 vCPUs (AMD EPYC, Intel Xeon).", "r²SCAN relaxation, 128 runs (160 atoms): 95 to 532 s each on 16 vCPUs (AMD EPYC, Intel Xeon).", "HSE06 single point, 4 runs (160 atoms): 400 to 609 s each on 16 vCPUs (AMD EPYC, Intel Xeon)."]}